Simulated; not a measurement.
{"formula": "Ti4NiZn3", "space_group": "P4/mmm", "property": "altermagnetism and spin splitting", "method": {"name": "r²SCAN", "program": "dft", "known_error": "Its classing of a given order agreed with a second analysis for all 137 antiferromagnets in our tests, so it is as sure as the calculated order and structure."}, "notes": ["In the calculated order, spins are parallel out to 3.07 Å, and opposed in all of the Ti1–Ti2 pairs at 3.28 Å and in all of the Ti2–Ti2 pairs at 3.32 Å. An element's sites are numbered as they come in the structure. The real crystal's pattern can be another.", "The remaining notes are on the crystal's structure and ground state.", "r²SCAN can give a metal moments that are too large, or that the real one lacks, and can choose the wrong order."], "values": {"is_altermagnet": false, "largest_spin_moment_within_a_sphere_μB": 0.71}, "structure": {"cell": {"a": 3.066, "c": 12.722}, "sites": [["Ti", "2g", 0, 0, 0.1121], ["Ti", "2g", 0, 0, 0.3696], ["Ni", "1c", 0.5, 0.5, 0], ["Zn", "1d", 0.5, 0.5, 0.5], ["Zn", "2h", 0.5, 0.5, 0.2401]], "relaxed_in": "r²SCAN", "starting_structure": "a calculated one from the Alexandria database"}, "ground_state": {"method": "r²SCAN", "program": "dft", "energy_above_hull_meV_per_atom": 38, "magnetic_order": "antiferromagnetic"}, "notes_on_the_results": {"notes": ["It isn't an altermagnet, since a translation takes one spin's atoms to the other's, which makes the two spins' bands the same at every k-point. None of the orders that were searched is one."]}}